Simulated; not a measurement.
{"material": "amorphous Al₇₅Y₁₃.₃Ni₁₁.₇", "nominal_atomic_percent": {"Al": 75.0, "Ni": 11.7, "Y": 13.3}, "how_its_cells_were_made": "The learned potential PET-MAD-S 1.6 cooled 6 melts of about 99 atoms (starting temperature 1700 to 2100 K) at 19 to 23 K/ps, with its pressure corrected to DFT's, to 45% of their starting temperature, and then to 300 K in a few ps. VASP, in r²SCAN at one k-point, without spin, then relaxed each glass's atoms and volume at 0 K. So fast a quench leaves more disorder than a real glass has, and the composition may really crystallise or unmix.", "cell": "Number 5 of 6. One cell's values scatter about the glass's.", "atoms_in_the_cell": {"Al": 73, "Ni": 11, "Y": 13}, "structure": {"method": "A learned potential's quench, relaxed in r²SCAN by VASP.", "cubic_cell_side_angstrom": 11.943, "positions_angstrom": {"Al": [[8.54, 3.03, 6.02], [3.55, 2.12, 0.44], [2.22, 10.84, 6.36], [2.69, 11.47, 9.02], [8.59, 8.63, 2.59], [2.26, 9.88, 11.19], [11.07, 1.98, 6.53], [6.76, 10.15, 10.75], [9.5, 6.74, 10.44], [8.58, 5.67, 5.38], [1.73, 7.26, 11.49], [6.32, 2.36, 7.29], [7.56, 1.16, 1.98], [4.21, 7.68, 10.57], [7.79, 4.09, 11.1], [2.07, 4.2, 7.32], [5.41, 11.38, 4.81], [9.19, 9.31, 11.5], [3.03, 10.76, 3.6], [4.27, 11.76, 11.15], [4.92, 4.61, 7.51], [7.95, 10.97, 3.92], [11.47, 10.71, 11.51], [3.19, 6.46, 6.56], [0.96, 6.55, 3.29], [3.04, 4.88, 11.26], [9.73, 4.91, 0.58], [4.15, 4.38, 4.98], [5.1, 11.84, 1.94], [5.95, 6.59, 5.67], [7.52, 8.1, 9.34], [10.27, 1.52, 1.77], [4.55, 0.32, 7.15], [4.6, 9.17, 6.27], [5.49, 5.19, 10.15], [8.61, 0.89, 7.9], [8.58, 5.94, 2.72], [5.51, 2.03, 4.65], [5.15, 7.18, 8.23], [4.19, 6.72, 1.15], [6.32, 0.31, 9.28], [0.54, 2.53, 9.08], [9.34, 1.34, 4.22], [10.5, 7.28, 4.35], [5.88, 5.42, 3.14], [6.16, 1.9, 11.63], [10.29, 10.81, 2.01], [3.21, 1.41, 2.96], [1.91, 2.85, 4.88], [0.89, 2.13, 1.6], [8.14, 8.52, 5.21], [0.5, 6.48, 6.28], [9.66, 11.11, 6.07], [1.37, 0.74, 11.01], [8.92, 10.33, 8.94], [5.47, 4.31, 0.72], [10.56, 4.65, 7.05], [11.55, 8.53, 10.07], [11.91, 9.47, 5.96], [3.6, 6.64, 3.8], [7.67, 3.44, 3.44], [2.3, 8.47, 5.08], [9.73, 2.99, 9.13], [4.96, 9.87, 8.82], [7.32, 10.47, 1.29], [2.48, 8.67, 1.85], [0.42, 4.86, 0.74], [11.07, 2.76, 11.45], [1.9, 1.39, 7.07], [4.75, 9.51, 0.53], [0.43, 9.39, 3.34], [1.33, 11.29, 1.49], [6.91, 10.72, 6.94]], "Ni": [[5.46, 2.38, 2.17], [7.5, 0.71, 5.68], [3.95, 2.62, 6.58], [1.96, 5.21, 4.93], [3.23, 0.67, 5.16], [10.15, 9.65, 4.18], [3.33, 5.77, 9.01], [7.3, 2.45, 9.5], [6.78, 8.38, 7.1], [6.49, 4.25, 5.55], [1.51, 3.09, 11.39]], "Y": [[7.76, 5.26, 8.21], [7.04, 7.18, 0.3], [0.2, 5.44, 9.62], [11.65, 11.51, 8.42], [8.89, 0.54, 11.11], [2.82, 4.27, 2.29], [2.15, 8.53, 8.34], [5.5, 8.82, 3.33], [0.3, 0.35, 4.2], [3.83, 2.45, 9.42], [11.08, 7.63, 1.2], [10.02, 7.83, 7.47], [11.05, 4.05, 3.81]]}}, "density": {"method": "The volume that VASP's r²SCAN gave after the learned potential's quench.", "known_error": "Against 31 measured amorphous metals it was 3% high on average, and its root-mean-square error in a change was 9%.", "g_per_cm3": 3.68}, "resistivity": {"method": "Calculated by the Kubo–Greenwood formula, in r²SCAN without spin, by our plane-wave PAW DFT code, at 500 eV on a shifted 3×3×3 mesh. The formula's delta function is broadened to a half-width of 0.1 eV at 1/e of its height. The conductivity is averaged over the axes. The structure is VASP's relaxed one, with no thermal motion, so the temperature enters only by the Fermi function. Spin–orbit coupling, localisation beyond the cell, and a real sample's impurities, voids and surfaces are left out.", "known_error": "It narrowly missed our bar on 93 measured amorphous metals with under 40% of Mn, Fe and Co. It was about 10% low on average, and the root-mean-square error of the logarithm was 26% (32% among films), against 53% for one constant. By a split made afterwards, the 71 that are based on transition metals give 21% against 28%, with 83% of clearly different pairs in the right order, where our bar is 85%. All ten that measure over 300 µΩ cm came out at 0.4 to 0.7 of that. Only one of the 93 held nitrogen, and none was a boride or phosphide of an early transition metal.", "cautions": ["Some of these results are doubtful; see the notes after them."], "at_300_k_microohm_cm": 118.0, "at_other_broadenings_microohm_cm": {"0.05 eV": 133.0, "0.2 eV": 114.0, "0.4 eV": 111.0}, "notes_on_the_results": {"cautions": ["In this cell, the program found no broadening at which the conductivity is level at 300 K.", "Among the checked alloys that were calculated at 100 to 200 µΩ cm, one constant did as well as this method (22%), so a small difference from another such alloy may not be real."]}}, "density_of_states": {"method": "Our sums over the same levels, in r²SCAN without spin, by our plane-wave PAW DFT code, each broadened by exp(−x²/s²) with s = 0.15 eV, and counting both spins.", "known_error": "It wasn't checked against measurements. A measured Sommerfeld coefficient is larger than the bare one, by the electrons' coupling to vibrations and spins.", "at_the_fermi_level_per_ev_and_atom": 0.36}, "run_times": ["r²SCAN ground state and Kubo–Greenwood sums in our DFT code (97 atoms): 89 s on 16 vCPUs (AMD EPYC)."]}